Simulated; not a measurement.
{"title": "an adsorbed MoO₂Cl taking Cl from the terrace, and leaving as MoO₂Cl₂, on Mo(110) with 6 Cl on the cell's terrace", "sort": "a metal adatom's uptake of a ligand, and its desorption", "process": "chemical etching, by neutral molecules or atoms in a vacuum, with no ions, light or solvent", "equation": "*MoO₂Cl + *Cl → MoO₂Cl₂(g)", "notation": "A star marks an atom or group that is bound to the metal, and (g) one molecule in the gas. The adatom is written with every ligand that touches it, whether or not that also touches the terrace.", "surface": "Mo(110), with one Mo adatom as *MoO₂Cl, and 6 further Cl on the terrace in each cell (5.4 per nm²). A learned potential relaxed 240 arrangements, and DFT 3 of the lowest that have just those ligands on the adatom, a further Cl near it and a whole terrace. The lowest that kept those ligands and the terrace in DFT began the search for paths. But the energies count from a form that r²SCAN+rVV10 puts about 0.17 eV lower. It came from a later check, which compared the minima that DFT had already met with any new ones that a learned potential proposed and DFT relaxed, with the further Cl at any distance. Another may be lower still.", "series": [{"series": "A metal's adatom takes a ligand from the terrace and desorbs (the element that it takes: Cl; the atoms of that element that it already has: 1; its other ligands, which are O atoms: 2; the atoms of that element on the cell's terrace: 6)", "what_changes": "the metal and its face", "here": "Mo on Mo(110)"}, {"series": "A metal's adatom takes a ligand from the terrace and desorbs (the metal and its face: Mo on Mo(110); the element that it takes: Cl; its other ligands, which are O atoms: 2; the atoms of that element on the cell's terrace: 6)", "what_changes": "the atoms of that element that it already has", "here": 1}, {"series": "A metal's adatom takes a ligand from the terrace and desorbs (the metal and its face: Mo on Mo(110); the element that it takes: Cl; the atoms of that element that it already has: 1; the atoms of that element on the cell's terrace: 6)", "what_changes": "its other ligands, which are O atoms", "here": 2}, {"series": "A metal's adatom takes a ligand from the terrace and desorbs (the metal and its face: Mo on Mo(110); the element that it takes: Cl; the atoms of that element that it already has: 1; its other ligands, which are O atoms: 2)", "what_changes": "the atoms of that element on the cell's terrace", "here": 6}], "method": {"slab": "The slab was cut from the bulk crystal, with 4 atomic layers. The lowest 2 are held at the bulk's places. For this record DFT relaxed all but the 32 held atoms of the slab's 74 (Mo₆₅O₂Cl₇), in a periodic cell of 10.89 by 10.89 Å at 109° (1.12 nm²) that is 22.5 Å high.", "dft": "Plane-wave PAW DFT, with a cutoff of 540 eV (around which the plane waves fade out), a 3×3 mesh of k-points centred on Γ, Gaussian smearing of 0.2 eV and a dipole correction. Each gas is one molecule in a box, at the same cutoff. Structures were converged on r²SCAN+rVV10's own forces, to 0.03 eV/Å unless a doubt says otherwise, by our optimiser, in which a learned potential only chooses the next point. Each energy is then a single point with a search for lower electronic states, magnetic ones included. The values in rev-vdW-DF2 and RPBE are such single points on r²SCAN+rVV10's structures, and not those methods' own minima or saddles. RPBE has no dispersion term, so can put a state that dispersion binds, as it does a large adsorbed molecule, far too high.", "search": "Paths were searched with the potential PET-MAD (PET-MAD-S 1.6, learned from r²SCAN without spin), with D3(BJ) added. From 6 choices of reacting atoms it relaxed 387 poses with the bonds half made, tried to climb from 28 of them to saddles, and drove the bonds from 40 other starts, and found 53 paths, repeats included. The choices were of these sorts: with Cl pulled along the terrace; with Cl pulled off the terrace. 8 of the lowest paths were then tried in DFT. The record gives the lowest, preferring those without side reactions. Each saddle has a negative curvature in DFT, and was followed down on both sides. A lower path, or another reaction altogether, may exist. Beside those counts, a second search from 57 new starts, with another learned potential, offered DFT two further paths. The path that is given came from it. Lastly, a learned potential tried 125 hops, turns and uptakes, in search of a lower route, with any minima that the terrace's symmetry or an exchange of like atoms relates taken as one. That gave none.", "zero_point_terms": "They are harmonic, from the vibrations of 9 atoms at and around the reacting bonds, with all the others held.", "warnings": "The optimiser's points go through the program's interface for dynamics, which can warn of a trajectory's energy whenever the search jumps to an unrelated structure. A real change of electronic state at a given structure shows against its single point, and is then listed as a doubt."}, "known_errors": ["This sort of step hasn't been checked against measurements. In a related check of 14 measured bonds of H, O, Cl and I atoms to metals, r²SCAN+rVV10 overbound by a mean 12% (28% in the four with a halogen), where RPBE erred by 5%.", "In 25 such steps whose site and path were searched again, from other seeds and harder, the barrier moved by a mean 0.09 eV (16%). It fell by 0.1 to 0.2 eV in four, and rose by 0.1 to 0.5 eV in six. ", "Energies are electronic ones, extrapolated to no smearing, with no zero-point, thermal or entropy terms and no spin–orbit coupling. They hold for this slab and coverage, and the slab's size wasn't varied for this case.", "The adatom stands for one that a step edge, an ion or earlier etching has supplied, and the cost of making it isn't included. Real metals often etch through a thicker reacted layer, or as dimers and trimers, which weren't calculated."], "reacting_bonds": {"mechanism_searched": "The adatom binds one more Cl, which may also stay bound to the terrace. The path ends at the adsorbed MoO₂Cl₂, if that has a minimum, and the desorption is then given only as an energy.", "bonds_to_form": ["Mo65–Cl69"], "bonds_free_to_break_or_stay": ["Mo53–Cl69", "Mo58–Cl69"]}, "outcome": "One saddle was found on the path. The step's largest rise is from the path's end to the products apart. At the path's end the new ligand is on 2 terrace atoms.", "values": [{"quantity": "barrier", "definition": "The energy of the saddle less that of the surface before the step.", "eV": {"r²SCAN+rVV10": 0.13, "rev-vdW-DF2": 0.11, "RPBE": 0.14}, "agreement": "The slab's 2 methods with dispersion span 0.02 eV, or 15% of r²SCAN+rVV10's value.", "zero_point_term_to_add_eV": {"r²SCAN+rVV10": -0.01}}, {"quantity": "reverse barrier", "definition": "The energy of the saddle less that of the path's end.", "eV": {"r²SCAN+rVV10": 0.17, "rev-vdW-DF2": 0.18, "RPBE": 0.19}, "agreement": "The slab's 2 methods with dispersion span 0.01 eV, or 6% of r²SCAN+rVV10's value.", "zero_point_term_to_add_eV": {"r²SCAN+rVV10": -0.01}}, {"quantity": "largest rise", "definition": "Each method's own largest rise from one state to a later one, between the reactants and the products, among the states that it calculated. In r²SCAN+rVV10 it's from the path's end to the products apart.", "eV": {"r²SCAN+rVV10": 5.0, "rev-vdW-DF2": 4.41, "RPBE": 2.25}, "agreement": "The slab's 2 methods with dispersion span 0.59 eV, or 12% of r²SCAN+rVV10's value.", "zero_point_term_to_add_eV": {"r²SCAN+rVV10": -0.01}}, {"quantity": "reaction energy", "definition": "The energy of the products apart less that of the surface before the step. It's negative where the step releases energy. The surface after is the lowest of 3 relaxed forms.", "eV": {"r²SCAN+rVV10": 4.96, "rev-vdW-DF2": 4.33, "RPBE": 2.19}, "agreement": "The slab's 2 methods with dispersion agree on the sign, and span 0.63 eV, or 13% of r²SCAN+rVV10's value. RPBE, without dispersion, has the same sign as r²SCAN+rVV10.", "zero_point_term_to_add_eV": {"r²SCAN+rVV10": 0.0}}, {"quantity": "reaction energy before anything leaves", "definition": "The energy of the path's end less that of the surface before the step. The path's end may not be the adsorbed product's lowest form.", "eV": {"r²SCAN+rVV10": -0.04, "rev-vdW-DF2": -0.07, "RPBE": -0.06}, "agreement": "The slab's 2 methods with dispersion agree on the sign, and span 0.03 eV. RPBE, without dispersion, has the same sign as r²SCAN+rVV10.", "zero_point_term_to_add_eV": {"r²SCAN+rVV10": 0.0}}, {"quantity": "desorption energy of what leaves", "definition": "The energy of the products apart less that of the path's end. It includes the surface's relaxation afterwards, and no barrier to it was searched for. The path's end may not be the adsorbed product's lowest form.", "eV": {"r²SCAN+rVV10": 5.0, "rev-vdW-DF2": 4.41, "RPBE": 2.25}, "agreement": "The slab's 2 methods with dispersion agree on the sign, and span 0.59 eV, or 12% of r²SCAN+rVV10's value. RPBE, without dispersion, has the same sign as r²SCAN+rVV10.", "zero_point_term_to_add_eV": {"r²SCAN+rVV10": -0.01}}, {"quantity": "reaction energy to the lowest adsorbed product found", "definition": "The energy of the lowest adsorbed product found, less that of the surface before the step. It came from a later check, which compared the minima that DFT had already met with any new ones that a learned potential proposed and DFT relaxed. No path to it is given. In it the adatom is on 4 terrace atoms, and has O at 2.08 Å (on 3 terrace atoms), O at 2.11 Å (on 3 terrace atoms), Cl at 2.43 Å (on 1 terrace atom) and Cl at 2.49 Å (on 2 terrace atoms). r²SCAN+rVV10 chose that product, and in RPBE the path's end is lower.", "eV": {"r²SCAN+rVV10": -0.12, "rev-vdW-DF2": -0.11, "RPBE": 0.04}, "agreement": "The slab's 2 methods with dispersion agree on the sign, and span 0.01 eV, or 8% of r²SCAN+rVV10's value. RPBE, without dispersion, has the opposite sign to r²SCAN+rVV10."}, {"quantity": "desorption energy from the lowest adsorbed product found", "definition": "The energy of the products apart less that of this adsorbed product. No barrier to it was searched for. r²SCAN+rVV10 chose that product, and in RPBE the path's end is lower.", "eV": {"r²SCAN+rVV10": 5.08, "rev-vdW-DF2": 4.45, "RPBE": 2.15}, "agreement": "The slab's 2 methods with dispersion agree on the sign, and span 0.63 eV, or 12% of r²SCAN+rVV10's value. RPBE, without dispersion, has the same sign as r²SCAN+rVV10."}], "rate_constants": {"about": "log₁₀ of rates in s⁻¹ over one saddle at one site, by harmonic transition-state theory. Each takes its method's energies, and r²SCAN+rVV10's quantum vibrations of the atoms that the zero-point terms cover, with those under 50 cm⁻¹ raised to that. The spread is that of the methods with dispersion. It isn't the whole error, since tunnelling, other paths, anharmonic motion and the other atoms' entropy are left out. None is given where a barrier is too low for the theory, or from a molecule that the method binds by under 3kT. They haven't been checked against measurements, and aren't rates of growth or etching.", "tables": [{"of": "From the surface before the step over the saddle. The products lie above this saddle, so the whole step can be far slower.", "rates": [{"celsius": 25, "log10_per_second": {"r²SCAN+rVV10": 10.6, "rev-vdW-DF2": 10.8, "RPBE": 10.4}, "spread_in_decades": 0.2}, {"celsius": 250, "log10_per_second": {"r²SCAN+rVV10": 11.5, "rev-vdW-DF2": 11.6, "RPBE": 11.4}, "spread_in_decades": 0.1}, {"celsius": 600, "log10_per_second": {"r²SCAN+rVV10": 12.0, "rev-vdW-DF2": 12.1, "RPBE": 11.9}, "spread_in_decades": 0.1}]}, {"of": "Backwards from the path's end over the saddle.", "rates": [{"celsius": 25, "log10_per_second": {"r²SCAN+rVV10": 10.0, "rev-vdW-DF2": 9.9, "RPBE": 9.7}, "spread_in_decades": 0.1}, {"celsius": 250, "log10_per_second": {"r²SCAN+rVV10": 11.3, "rev-vdW-DF2": 11.2, "RPBE": 11.1}, "spread_in_decades": 0.1}, {"celsius": 600, "log10_per_second": {"r²SCAN+rVV10": 11.9, "rev-vdW-DF2": 11.9, "RPBE": 11.8}, "spread_in_decades": 0.0}]}]}, "notes": ["In the surface after the step the other adsorbed Cl atoms are in the lowest arrangement that was relaxed for this record, so the energies to the gas include their rearranging."], "states": {"about": "All of these are r²SCAN+rVV10's, unless a key names another method. An atom's number is its place in the cell, and a bonded neighbour is any atom within about 1.3 times the sum of the covalent radii, which at a saddle can be a mere contact. Energies count from the surface before the step, with any arriving gas far away. An imaginary wavenumber is from DFT's curvature along a direction that the optimiser's model gave, so its size is a lower limit. Where a molecule has no bound empty level, its LUMO is a state of its box. A d band's centre is taken from 10 eV below the Fermi level to 5 eV above. The dipole is the whole cell's, and is positive where its positive end is on top.", "in_order": [{"state": "the surface before the step", "is": "a minimum", "energy_eV": 0.0, "lengths_Å": {"Mo65–Cl69": 3.44, "Mo53–Cl69": 2.51, "Mo58–Cl69": 3.97}, "bonded_neighbours_Å": {"Mo53": "Cl69 2.51, Cl74 2.55, 10 Mo at 2.69 to 3.20", "Mo58": "Cl71 2.54, 10 Mo at 2.59 to 3.20", "Mo65": "O66 2.07, O67 2.08, Cl68 2.27, Mo50 2.49, Mo61 2.63, Mo62 2.81, Mo49 2.91", "Cl69": "Mo53 2.51, Mo54 2.55, Mo49 2.62"}, "bader_charges_e": {"Mo53": 0.3, "Mo58": 0.14, "Mo65": 1.03, "Cl69": -0.62}, "work_function_eV": 4.72, "d_band_centres_from_the_fermi_level_eV": {"Mo53": -0.59, "Mo58": -0.51, "Mo65": -0.53}, "dipole_e_Å": 0.03}, {"state": "the path's start", "is": "a minimum", "energy_eV": 0.0, "lengths_Å": {"Mo65–Cl69": 3.44, "Mo53–Cl69": 2.51, "Mo58–Cl69": 3.96}}, {"state": "the saddle", "is": "a saddle", "energy_eV": 0.13, "lengths_Å": {"Mo65–Cl69": 2.77, "Mo53–Cl69": 2.96, "Mo58–Cl69": 4.34}, "angles_deg": {"Mo53–Cl69–Mo65": 120, "Mo58–Cl69–Mo65": 137}, "imaginary_wavenumber_per_cm": 74, "bonded_neighbours_Å": {"Mo53": "Cl74 2.49, Cl69 2.96, 10 Mo at 2.66 to 3.19", "Mo58": "Cl71 2.52, 10 Mo at 2.61 to 3.19", "Mo65": "O67 2.07, O66 2.13, Cl68 2.30, Cl69 2.77, Mo50 2.47, Mo61 2.59, Mo49 2.85, Mo62 2.90", "Cl69": "Mo49 2.63, Mo54 2.64, Mo65 2.77, Mo53 2.96"}, "bader_charges_e": {"Mo53": 0.23, "Mo58": 0.14, "Mo65": 1.08, "Cl69": -0.63}, "work_function_eV": 4.89, "dipole_e_Å": -0.07}, {"state": "the path's end", "is": "a minimum", "energy_eV": -0.04, "lengths_Å": {"Mo65–Cl69": 2.59, "Mo53–Cl69": 3.94, "Mo58–Cl69": 4.58}, "bonded_neighbours_Å": {"Mo53": "Cl74 2.47, 10 Mo at 2.60 to 3.17", "Mo58": "Cl71 2.51, 10 Mo at 2.60 to 3.23", "Mo65": "O67 2.07, O66 2.15, Cl68 2.30, Cl69 2.59, Mo50 2.51, Mo61 2.58, Mo62 2.73, Mo49 3.03", "Cl69": "Mo54 2.58, Mo65 2.59, Mo50 2.64"}, "bader_charges_e": {"Mo53": 0.17, "Mo58": 0.12, "Mo65": 1.13, "Cl69": -0.62}, "work_function_eV": 4.95, "dipole_e_Å": -0.11, "other_bonds_since_the_reactants": "Mo50–Cl69 formed, and Mo49–Cl69 parted"}, {"state": "the surface after the step", "is": "a minimum", "bonded_neighbours_Å": {"Mo53": "Cl70 2.49, 10 Mo at 2.57 to 3.18", "Mo58": "Cl74 2.50, 10 Mo at 2.65 to 3.15"}, "bader_charges_e": {"Mo53": 0.17, "Mo58": 0.21}, "work_function_eV": 4.49, "dipole_e_Å": 0.19}, {"state": "the leaving gas", "is": "a molecule of MoO₂Cl₂", "lengths_Å": {"Mo65–Cl69": 2.25}, "bonded_neighbours_Å": {"Mo65": "O66 1.68, O67 1.68, Cl68 2.25, Cl69 2.25", "Cl69": "Mo65 2.25"}, "bader_charges_e": {"Mo65": 2.46, "Cl69": -0.48}, "homo_lumo_gap_eV": {"r²SCAN+rVV10": 4.18}}]}, "structures": {"about": "Positions in Å of the reacting groups and the atoms that hold them, with the vacuum along +z. The minima and saddles are r²SCAN+rVV10's. The slab is periodic in its plane, so two bonded atoms may be printed a cell apart.", "the path's start": "Mo49 3.63 5.16 12.75; Mo50 2.65 7.69 12.60; Mo53 6.38 5.12 12.68; Mo54 5.40 7.69 12.62; Mo57 -1.76 5.17 12.66; Mo58 -2.79 7.82 12.56; Mo61 0.87 5.07 12.48; Mo62 -0.01 7.73 12.77; Mo64 1.86 2.64 12.85; Mo65 1.74 6.44 14.55; O66 -0.20 5.99 13.98; O67 2.11 4.46 14.05; Cl68 2.16 7.72 16.38; Cl69 5.17 6.14 14.63", "the saddle": "Mo49 3.67 5.10 12.68; Mo50 2.65 7.70 12.58; Mo53 6.33 5.15 12.65; Mo54 5.42 7.67 12.64; Mo57 -1.75 5.14 12.69; Mo58 -2.82 7.82 12.57; Mo61 0.88 5.08 12.51; Mo62 0.00 7.71 12.76; Mo64 1.85 2.60 12.83; Mo65 1.89 6.37 14.52; O66 -0.16 6.03 14.01; O67 2.18 4.39 14.00; Cl68 1.62 7.85 16.26; Cl69 4.65 6.34 14.78", "the path's end": "Mo49 3.64 5.06 12.64; Mo50 2.70 7.73 12.62; Mo53 6.28 5.16 12.57; Mo54 5.43 7.62 12.68; Mo57 -1.78 5.08 12.71; Mo58 -2.87 7.81 12.57; Mo61 0.86 5.08 12.52; Mo62 0.01 7.67 12.79; Mo64 1.83 2.60 12.85; Mo65 1.72 6.44 14.54; O66 -0.30 5.93 14.00; O67 2.19 4.49 14.03; Cl68 1.09 7.66 16.38; Cl69 4.07 7.48 14.87"}, "run_times": ["search for an adatom's site with the learned potential PET-MAD and D3(BJ), 2 runs (74 atoms): 537 to 729 s each on 16 vCPUs (Intel Xeon).", "r²SCAN+rVV10 relaxation, with the learned potential PET-MAD choosing the steps, 12 runs (69 to 74 atoms): 136 to 542 s each on 16 vCPUs (AMD EPYC, AMD EPYC 9755).", "r²SCAN+rVV10 single point, with a search for lower electronic states, 15 runs (69 to 74 atoms): 543 to 1,436 s each on 16 vCPUs (AMD EPYC, AMD EPYC 9755).", "r²SCAN+rVV10 relaxations of a molecule in the DFT code, from several shapes and spins (5 atoms): 198 s on 8 vCPUs (AMD EPYC).", "starts for a second search with the learned potential PET-MAD and D3(BJ), 2 runs (74 atoms): 133 to 274 s each on 8 vCPUs (AMD EPYC, Intel Xeon).", "searches for saddles and their ends with a learned potential, and not DFT, 7 runs (74 atoms): 17 to 48 s each on one shared H100.", "single points on a second search's paths with the learned potential PET-MAD and D3(BJ), 2 runs (74 atoms): 86 to 142 s each on 4 vCPUs (AMD EPYC, Intel Xeon).", "search for the step's paths with the learned potential PET-MAD and D3(BJ), 2 runs (74 atoms): 974 to 1,245 s each on 16 vCPUs (AMD EPYC).", "r²SCAN+rVV10 search for saddles and their ends in the DFT code, with the learned potential PET-MAD choosing the steps (74 atoms): 7,438 s on 16 vCPUs (AMD EPYC).", "relaxations with the learned potential PET-MAD and D3(BJ) (69 atoms): 361 s on 8 vCPUs (AMD EPYC).", "r²SCAN+rVV10 relaxation of a molecule in the DFT code, with the learned potential PET-MAD choosing the steps, 2 runs (5 atoms): 30 to 36 s each on 8 vCPUs (AMD EPYC).", "r²SCAN+rVV10 single point of a molecule in the DFT code, with a search for lower electronic states, 2 runs (5 atoms): 40 to 44 s each on 8 vCPUs (AMD EPYC).", "rev-vdW-DF2 single point of a molecule in the DFT code, with a search for lower electronic states (5 atoms): 44 s on 8 vCPUs (AMD EPYC).", "RPBE single point of a molecule in the DFT code, with a search for lower electronic states (5 atoms): 28 s on 8 vCPUs (AMD EPYC).", "rev-vdW-DF2 single point, with a search for lower electronic states, 2 runs (74 atoms): 618 to 652 s each on 16 vCPUs (AMD EPYC 9755).", "RPBE single point, with a search for lower electronic states, 2 runs (74 atoms): 640 to 717 s each on 16 vCPUs (AMD EPYC 9755).", "rev-vdW-DF2 single points on 3 structures in the DFT code, with a search for lower electronic states (74 atoms): 1,823 s on 16 vCPUs (AMD EPYC 9755).", "RPBE single points on 3 structures in the DFT code, with a search for lower electronic states (74 atoms): 2,006 s on 16 vCPUs (AMD EPYC 9755).", "r²SCAN+rVV10 force constants by finite differences in the DFT code, 4 runs (69 to 74 atoms): 853 to 3,005 s each on 16 vCPUs (AMD EPYC, AMD EPYC 9755, Intel Xeon).", "r²SCAN+rVV10 force constants by finite differences in the DFT code (5 atoms): 169 s on 8 vCPUs (AMD EPYC).", "relaxations with a learned potential, and not DFT (74 atoms): 1 s on one shared H100."]}